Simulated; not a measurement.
{"series": "Ions by the loss of Cl from TeOₙCl, in the gas", "what_changes": "the number of O ligands, n", "about": "These values are gathered from the members' own records, and the series may have further members that aren't given here. A pair of members is compared in the methods that have both. The methods disagree on it if two put it in opposite orders, each by more than any stated margin, and it's otherwise too close to tell if one is within that margin. Signs are counted likewise. A percentage is null where the mean size is within the margin. Agreement between methods doesn't show that they're right.", "quantities": [{"quantity": "the threshold at 0 K of dissociative attachment, with the electron on what is lost, in eV", "methods_and_checks": ["A threshold is the least energy that an electron has to bring for the parts at rest, with no barrier or resonance calculated, and a negative one means that the step gives out energy. Single points in PySCF, in a triple-zeta basis with diffuse functions (quadruple zeta for CCSD(T)), on ωB97X-D3(BJ) structures, with a shared spin–orbit shift and, unless the value is vertical, zero-point energy. A member may never have been made. Each ion has the lowest form that any start reached. Other isomers weren't searched for, and may lie lower. Thresholds of attachment aren't checked against measurements."], "members": [{"member": "e⁻ + TeCl → Te + Cl⁻", "ωB97M-V": -0.93, "PBE0-D3(BJ)": -0.8, "r²SCAN-D4": -0.85, "B2GP-PLYP-D3(BJ)": -0.94, "CCSD(T)": -0.96}, {"member": "e⁻ + TeOCl → TeO + Cl⁻", "ωB97M-V": -1.03, "PBE0-D3(BJ)": -0.92, "r²SCAN-D4": -0.95, "B2GP-PLYP-D3(BJ)": -1.11, "CCSD(T)": -1.01}, {"member": "e⁻ + TeO2Cl → TeO2 + Cl⁻", "ωB97M-V": -2.31, "PBE0-D3(BJ)": -2.11, "r²SCAN-D4": -2.17, "B2GP-PLYP-D3(BJ)": -2.65, "CCSD(T)": -2.57}], "agreement": {"margin": 0.05, "all methods": {"on_each_member's_sign": {"agree": 3, "disagree": 0}, "on_each_pair's_order": {"agree": 2, "disagree": 0, "too_close_to_tell": 1}}, "PBE0-D3(BJ) against ωB97M-V": {"on_each_member's_sign": {"agree": 3, "disagree": 0}, "on_each_pair's_order": {"agree": 3, "disagree": 0}, "mean_difference": 0.147, "mean_absolute_difference_as_percent_of_the_mean_size": 10.3, "mean_absolute_difference_in_changes_between_members_as_percent_of_their_mean_size": 6.5}, "r²SCAN-D4 against ωB97M-V": {"on_each_member's_sign": {"agree": 3, "disagree": 0}, "on_each_pair's_order": {"agree": 3, "disagree": 0}, "mean_difference": 0.1, "mean_absolute_difference_as_percent_of_the_mean_size": 7.0, "mean_absolute_difference_in_changes_between_members_as_percent_of_their_mean_size": 4.3}, "B2GP-PLYP-D3(BJ) against ωB97M-V": {"on_each_member's_sign": {"agree": 3, "disagree": 0}, "on_each_pair's_order": {"agree": 3, "disagree": 0}, "mean_difference": -0.143, "mean_absolute_difference_as_percent_of_the_mean_size": 10.1, "mean_absolute_difference_in_changes_between_members_as_percent_of_their_mean_size": 23.9}, "CCSD(T) against ωB97M-V": {"on_each_member's_sign": {"agree": 3, "disagree": 0}, "on_each_pair's_order": {"agree": 2, "disagree": 0, "too_close_to_tell": 1}, "mean_difference": -0.09, "mean_absolute_difference_as_percent_of_the_mean_size": 7.3, "mean_absolute_difference_in_changes_between_members_as_percent_of_their_mean_size": 20.3}}}, {"quantity": "the threshold at 0 K of dissociative ionisation, in eV", "methods_and_checks": ["A threshold is the least energy that an electron has to bring for the parts at rest, with no barrier or resonance calculated, and a negative one means that the step gives out energy. Single points in PySCF, in a triple-zeta basis with diffuse functions (quadruple zeta for CCSD(T)), on ωB97X-D3(BJ) structures, with a shared spin–orbit shift and, unless the value is vertical, zero-point energy. A member may never have been made. Each ion has the lowest form that any start reached. Other isomers weren't searched for, and may lie lower. The check that follows covers only the members that are marked as within it. On 16 measured thresholds of dissociative ionisation (of halomethanes, three hydrides and three carbonyls), ωB97M-V is off by a mean of 0.25 eV (2.1%), which passes the limit of 3% that was set beforehand, as do its trends."], "members": [{"member": "e⁻ + TeCl → Te⁺ + Cl + 2 e⁻", "ωB97M-V": 11.65, "PBE0-D3(BJ)": 11.71, "r²SCAN-D4": 11.75, "B2GP-PLYP-D3(BJ)": 11.46, "CCSD(T)": 11.42}, {"member": "e⁻ + TeOCl → TeO⁺ + Cl + 2 e⁻", "ωB97M-V": 11.89, "PBE0-D3(BJ)": 12.04, "r²SCAN-D4": 12.08, "B2GP-PLYP-D3(BJ)": 11.55, "CCSD(T)": 11.66}, {"member": "e⁻ + TeO2Cl → TeO2⁺ + Cl + 2 e⁻", "note": "In the reference determinant of CCSD(T), TeO2⁺ is a mixture of spins (⟨S²⟩ is 0.92, against 0.75 for a pure doublet), which makes CCSD(T) less sure.", "ωB97M-V": 11.98, "PBE0-D3(BJ)": 12.06, "r²SCAN-D4": 12.05, "B2GP-PLYP-D3(BJ)": 11.75, "CCSD(T)": 11.87}], "agreement": {"margin": 0.05, "all methods": {"on_each_member's_sign": {"agree": 3, "disagree": 0}, "on_each_pair's_order": {"agree": 2, "disagree": 0, "too_close_to_tell": 1}}, "PBE0-D3(BJ) against ωB97M-V": {"on_each_member's_sign": {"agree": 3, "disagree": 0}, "on_each_pair's_order": {"agree": 2, "disagree": 0, "too_close_to_tell": 1}, "mean_difference": 0.0967, "mean_absolute_difference_as_percent_of_the_mean_size": 0.8, "mean_absolute_difference_in_changes_between_members_as_percent_of_their_mean_size": 27.3}, "r²SCAN-D4 against ωB97M-V": {"on_each_member's_sign": {"agree": 3, "disagree": 0}, "on_each_pair's_order": {"agree": 2, "disagree": 0, "too_close_to_tell": 1}, "mean_difference": 0.12, "mean_absolute_difference_as_percent_of_the_mean_size": 1.0, "mean_absolute_difference_in_changes_between_members_as_percent_of_their_mean_size": 36.4}, "B2GP-PLYP-D3(BJ) against ωB97M-V": {"on_each_member's_sign": {"agree": 3, "disagree": 0}, "on_each_pair's_order": {"agree": 3, "disagree": 0}, "mean_difference": -0.253, "mean_absolute_difference_as_percent_of_the_mean_size": 2.1, "mean_absolute_difference_in_changes_between_members_as_percent_of_their_mean_size": 45.5}, "CCSD(T) against ωB97M-V": {"on_each_member's_sign": {"agree": 3, "disagree": 0}, "on_each_pair's_order": {"agree": 3, "disagree": 0}, "mean_difference": -0.19, "mean_absolute_difference_as_percent_of_the_mean_size": 1.6, "mean_absolute_difference_in_changes_between_members_as_percent_of_their_mean_size": 36.4}}}, {"quantity": "the threshold at 0 K of dissociative attachment, with the electron on what remains, in eV", "methods_and_checks": ["A threshold is the least energy that an electron has to bring for the parts at rest, with no barrier or resonance calculated, and a negative one means that the step gives out energy. Single points in PySCF, in a triple-zeta basis with diffuse functions (quadruple zeta for CCSD(T)), on ωB97X-D3(BJ) structures, with a shared spin–orbit shift and, unless the value is vertical, zero-point energy. A member may never have been made. Each ion has the lowest form that any start reached. Other isomers weren't searched for, and may lie lower. Thresholds of attachment aren't checked against measurements."], "members": [{"member": "e⁻ + TeCl → Te⁻ + Cl", "ωB97M-V": 0.75, "PBE0-D3(BJ)": 0.81, "r²SCAN-D4": 0.79, "B2GP-PLYP-D3(BJ)": 0.73, "CCSD(T)": 0.69}, {"member": "e⁻ + TeOCl → TeO⁻ + Cl", "ωB97M-V": 0.81, "PBE0-D3(BJ)": 0.91, "r²SCAN-D4": 1.0, "B2GP-PLYP-D3(BJ)": 0.87, "CCSD(T)": 0.82}, {"member": "e⁻ + TeO2Cl → TeO2⁻ + Cl", "ωB97M-V": -1.04, "PBE0-D3(BJ)": -0.91, "r²SCAN-D4": -0.86, "B2GP-PLYP-D3(BJ)": -1.25, "CCSD(T)": -1.17}], "agreement": {"margin": 0.05, "all methods": {"on_each_member's_sign": {"agree": 3, "disagree": 0}, "on_each_pair's_order": {"agree": 3, "disagree": 0}}, "PBE0-D3(BJ) against ωB97M-V": {"on_each_member's_sign": {"agree": 3, "disagree": 0}, "on_each_pair's_order": {"agree": 3, "disagree": 0}, "mean_difference": 0.0967, "mean_absolute_difference_as_percent_of_the_mean_size": 11.2, "mean_absolute_difference_in_changes_between_members_as_percent_of_their_mean_size": 3.8}, "r²SCAN-D4 against ωB97M-V": {"on_each_member's_sign": {"agree": 3, "disagree": 0}, "on_each_pair's_order": {"agree": 3, "disagree": 0}, "mean_difference": 0.137, "mean_absolute_difference_as_percent_of_the_mean_size": 15.8, "mean_absolute_difference_in_changes_between_members_as_percent_of_their_mean_size": 8.1}, "B2GP-PLYP-D3(BJ) against ωB97M-V": {"on_each_member's_sign": {"agree": 3, "disagree": 0}, "on_each_pair's_order": {"agree": 3, "disagree": 0}, "mean_difference": -0.0567, "mean_absolute_difference_as_percent_of_the_mean_size": 11.2, "mean_absolute_difference_in_changes_between_members_as_percent_of_their_mean_size": 14.6}, "CCSD(T) against ωB97M-V": {"on_each_member's_sign": {"agree": 3, "disagree": 0}, "on_each_pair's_order": {"agree": 3, "disagree": 0}, "mean_difference": -0.06, "mean_absolute_difference_as_percent_of_the_mean_size": 7.7, "mean_absolute_difference_in_changes_between_members_as_percent_of_their_mean_size": 7.6}}}]}